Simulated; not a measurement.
{"formula": "In2TiO5", "space_group": "Pnma", "property": "large polarons", "method": {"name": "r²SCAN, by Fröhlich's model and Feynman's solution of it, from the band masses, the Born charges and the vibrations at Γ", "program": "dft", "known_error": "In our tests on six simple semiconductors and halides, the electrons' coupling lay within 20% of the value that follows from measurements in five (listed by Devreese, arXiv:cond-mat/0004497) and was half of it in CuCl (whose measured phonon we took from memory), and holes, edges of d or f bands and compounds of Pb, Bi or Po weren't tested."}, "notes": ["Spin–orbit coupling is left out. Where the edge is made of the p, d or f levels of In, it can change a mass severalfold, and the other values change with the mass.", "Masses are in electron masses, at the polar phonons' energy from each band edge, and α is the Fröhlich coupling. The model leaves out short-range forces, which can trap a carrier whatever its α.", "Here k is in the reciprocal vectors of the cell that is given.", "The remaining notes are on the crystal's structure and ground state.", "The gap in r²SCAN is typically 20 to 30% too narrow, by our tests."], "structure": {"cell": {"a": 7.278, "b": 3.5, "c": 14.955}, "sites": [["In", "4c", 0.1, 0.25, 0.0835], ["In", "4c", 0.1725, 0.25, 0.7395], ["Ti", "4c", 0.1088, 0.25, 0.4221], ["O", "4c", 0.241, 0.25, 0.3195], ["O", "4c", 0.3464, 0.25, 0.4957], ["O", "4c", 0.3714, 0.25, 0.1487], ["O", "4c", 0.4265, 0.25, 0.9545], ["O", "4c", 0.4391, 0.25, 0.6756]], "relaxed_in": "r²SCAN", "starting_structure": "a calculated one from the Materials Project"}, "values": {"electron_frohlich_coupling": 1.25, "electron_polaron_binding_meV": 92, "electron_polaron_mass_m_e": 0.4, "hole_frohlich_coupling": null, "hole_polaron_binding_meV": null, "hole_polaron_mass_m_e": null, "mean_longitudinal_polar_phonon_meV": 72}, "ground_state": {"method": "r²SCAN", "program": "dft", "energy_above_hull_meV_per_atom": 0, "magnetic_order": "none"}, "notes_on_the_results": {"notes": ["ε∞ is 4.98 and ε₀ is 22.9, and 1/ε∞ − 1/ε₀, as a mean over directions, is 0.157. The longitudinal polar modes that screen most lie between 36 and 102 meV.", "Electrons, at Γ: the conductivity mass is 0.32, and α uses ⟨√m⟩² = 0.32. Summed over the polar modes, α is 1.25, and with a mean phonon of 72 meV the length √(ħ/2mω) is 12.8 Å. The polaron is bound by 91.7 meV, and its mass is 0.40.", "Holes, at a point near k = (0.5, 0.29, 0.5): the conductivity mass is 4.1, and α uses ⟨√m⟩² = 6.3, over 2 bands. Summed over the polar modes, α is 5.61, and with a mean phonon of 71 meV the length √(ħ/2mω) is 2.9 Å. The polaron is bound by 442 meV, and its mass is 53. With the band's anisotropy, the coupling is taken to add to the polaron's mass as α = 6.86 would in a round band. The bands' mixing, which is left out, would make the polaron heavier. By direction and band, the masses run from about 2.2 to 63 or more, so one mass stands for them only roughly. The polaron's binding and mass are unsure, since so strongly coupled a carrier may well trap itself and hop, which a large polaron's model doesn't describe. None of these numbers for the holes counts as a value, since in r²SCAN another valley, or a flat stretch of the band, lies within 0.05 eV of their edge, and the model leaves that out."]}, "run_times": {"this_property": ["r²SCAN DFPT Γ-point phonons, permittivity and Born charges with their ground state (32 atoms, 42 k-points, 192-point k-mesh for the field's response in a reduced basis): 45 min on 16 vCPUs (AMD EPYC).", "r²SCAN single point with band energies, 4 runs (32 atoms, 30 k-points): from 7 s (bands at 17 k-points) to 18 s (bands at 99 k-points) on 16 vCPUs (AMD EPYC), summing to 46 s.", "r²SCAN single point with band energies (32 atoms, 30 k-points, bands at 1 k-point): 30 s on 4 vCPUs (Intel Xeon).", "Together these used 12 vCPU-hours."]}}